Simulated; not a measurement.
{"formula": "PbTiO3", "space_group": "P4mm", "property": "phonon spectrum", "method": {"name": "harmonic phonons by finite displacements in r²SCAN", "program": "The DFT code for the forces and phonopy 4.13 for the interpolation, with our own scripts for the force constants and sums", "known_error": "In our tests of r²SCAN on insulators without moments, the highest optical frequency at Γ, without any longitudinal shift, was typically 1.3% from the measured one (91 crystals) and the entropy at 298 K 1.2% (62), with nine in ten within about 6 and 4%, but one soft polar mode was 30% too low."}, "notes": ["The force constants are from frozen waves at 10 distinct wavevectors, on a superlattice that is at least 14 Å across.", "The LO–TO splitting is from Born charges and ε∞ found by perturbation theory with r²SCAN.", "The optical frequencies at Γ are without the shift of the longitudinal modes.", "The sums over the modes are given whether or not the crystal survives to each temperature, and leave out anharmonicity and thermal expansion.", "An instability between the calculated wavevectors could be missed, as could a weak one to a uniform strain.", "The Debye temperature is that of a Debye spectrum with the same mean frequency, and can lie far from the usual one, which rests on the sound waves.", "The dispersion's lines are in the reciprocal axes of the conventional cell, and run from Γ up to the wave that doubles the primitive cell. A point with * is interpolated, which is least sure for the lowest branches, and can make a real mode imaginary. At ζ = 0 the longitudinal modes have their shift for that direction.", "The vibrations are calculated without spin–orbit coupling, which can shift them with such heavy atoms.", "The remaining notes are on the crystal's structure and ground state.", "The gap in r²SCAN is typically 20 to 30% too narrow, by our tests."], "caution": "The crystal's structure or ground state is in some doubt; see the notes after the results.", "structure": {"cell": {"a": 3.842, "c": 4.486}, "sites": [["Pb", "1a", 0, 0, 0], ["Ti", "1b", 0.5, 0.5, 0.4515], ["O", "1b", 0.5, 0.5, 0.8396], ["O", "2c", 0.5, 0, 0.3486]], "relaxed_in": "r²SCAN", "starting_structure": "a measured one from the Crystallography Open Database"}, "values": {"has_imaginary_modes": false, "highest_frequency_cm-1": 878, "optical_frequencies_at_gamma_cm-1": [99, 99, 171, 249, 249, 277, 277, 285, 401, 513, 513, 741], "highest_longitudinal_frequency_at_gamma_cm-1": 860, "frequencies_at_zone_boundary_cm-1": {"Z": [50, 50, 100, 156, 156, 170, 197, 197, 291, 291, 294, 473, 510, 510, 878], "X": [57, 72, 104, 149, 184, 249, 282, 298, 318, 355, 360, 467, 504, 644, 743], "R": [57, 68, 71, 130, 162, 174, 276, 310, 327, 360, 412, 440, 461, 618, 817], "M": [74, 74, 81, 137, 165, 165, 262, 307, 307, 409, 409, 421, 489, 704, 764], "A": [76, 76, 90, 137, 169, 169, 180, 303, 303, 405, 405, 417, 462, 676, 828]}, "dispersion_cm-1": {"(ζ, 0, 0)": {"ζ = 0": [0, 0, 0, 99, 124, 171, 249, 276, 277, 285, 401, 437, 513, 680, 741], "ζ = 1/8*": [28, 34, 53, 109, 147, 174, 257, 278, 281, 287, 395, 444, 508, 679, 742], "ζ = 1/4*": [50, 54, 83, 129, 162, 213, 270, 288, 291, 304, 383, 463, 495, 671, 746], "ζ = 3/8*": [56, 69, 99, 144, 175, 244, 278, 293, 308, 338, 368, 477, 489, 655, 745], "ζ = 1/2": [57, 72, 104, 149, 184, 249, 282, 298, 318, 355, 360, 467, 504, 644, 743]}, "(ζ, ζ, 0)": {"ζ = 0": [0, 0, 0, 99, 124, 171, 249, 276, 277, 285, 401, 437, 513, 680, 741], "ζ = 1/8*": [38, 41, 70, 119, 146, 182, 260, 274, 291, 296, 391, 453, 501, 680, 745], "ζ = 1/4": [61, 68, 84, 130, 177, 227, 253, 283, 325, 342, 366, 468, 478, 681, 757], "ζ = 3/8*": [71, 74, 79, 135, 204, 204, 233, 299, 326, 381, 389, 434, 489, 694, 763], "ζ = 1/2": [74, 74, 81, 137, 165, 165, 262, 307, 307, 409, 409, 421, 489, 704, 764]}, "(0, 0, ζ)": {"ζ = 0": [0, 0, 0, 99, 99, 213, 249, 249, 277, 277, 285, 475, 513, 513, 860], "ζ = 1/8*": [26, 26, 41, 106, 106, 208, 246, 246, 277, 277, 286, 476, 513, 513, 861], "ζ = 1/4*": [41, 41, 73, 124, 124, 195, 232, 232, 282, 282, 289, 477, 512, 512, 867], "ζ = 3/8*": [48, 48, 93, 145, 145, 178, 211, 211, 288, 288, 293, 474, 511, 511, 874], "ζ = 1/2": [50, 50, 100, 156, 156, 170, 197, 197, 291, 291, 294, 473, 510, 510, 878]}}, "density_of_states": {"bin_width_cm-1": 50, "percent_of_modes": [2, 18, 4, 11, 8, 10, 10, 8, 5, 8, 1, 1, 3, 3, 0, 3, 3, 0]}, "mean_frequency_cm-1": 311, "mean_frequency_by_element_cm-1": {"Pb": 79, "Ti": 325, "O": 383}, "debye_temperature_of_the_mean_frequency_K": 596, "widest_gap_cm-1": 37, "branch_groups": [{"branches": 14, "range_cm-1": [0, 704], "kinetic_energy_percent": {"O": 58, "Pb": 21, "Ti": 20}}, {"branches": 1, "range_cm-1": [741, 878], "kinetic_energy_percent": {"O": 82, "Ti": 18}}], "zero_point_energy_meV_per_atom": 57.8, "vibrational_free_energy_meV_per_atom": {"50 K": 57, "100 K": 55, "200 K": 42, "298 K": 21, "600 K": -81, "1000 K": -273}, "vibrational_entropy_J_per_K_mol_atoms": {"50 K": 2.8, "100 K": 7.6, "200 K": 16.9, "298 K": 24.3, "600 K": 39.7, "1000 K": 51.9}, "isochoric_heat_capacity_J_per_K_mol_atoms": {"50 K": 4.7, "100 K": 9.9, "200 K": 16.8, "298 K": 20.1, "600 K": 23.4, "1000 K": 24.4}, "isochoric_specific_heat_at_298_K_J_per_g_K": 0.331, "mean_on_site_force_constant_N_per_m": {"Pb": 105, "Ti": 390, "O": 173}, "rms_displacement_along_one_axis_at_298_K_Å": {"Pb": 0.09, "Ti": 0.07, "O": 0.092}, "rms_displacement_along_one_axis_at_0_K_Å": {"Pb": 0.034, "Ti": 0.039, "O": 0.06}, "rms_displacement_by_axis_at_298_K_Å": {"Pb": {"c": 0.088, "perpendicular to c": 0.091}, "Ti": {"c": 0.08, "perpendicular to c": 0.064}, "O": {"c": 0.098, "perpendicular to c": 0.089}}}, "measured": ["The measured heat capacity is 21.2 J/(K·mol of atoms), at 298 K, by scanning calorimetry (Kobertz et al., Calphad, 2014).", "A measured heat capacity is at constant pressure, and so tends to lie above one at constant volume. It also includes any share of the spins and of the conduction electrons.", "Measured: Debye temperature 337 K (polycrystal, calorimetric, specific heat).", "Measured: heat capacity 104.4 J/(mol K) (298 K).", "Measured: heat capacity 104.4 J/(mol K) (macedonite, 298.15 K).", "Measured: heat capacity 104.4 J/(mol K), or 20.88 J/(K·mol of atoms) (298 K).", "Measured: highest zone-centre phonon 626.8 cm⁻¹ (tetragonal perovskite, ceramic, 300 K, unpolarised Raman).", "Measured: highest zone-centre phonon 794 cm⁻¹ (tetragonal, single crystal, A1(LO3) mode, Raman).", "Measured: standard entropy 26.75 cal/(mol K) (distorted CaTiO3 type, 298 K)."], "ground_state": {"method": "r²SCAN", "program": "dft", "energy_above_hull_meV_per_atom": 0, "magnetic_order": "none"}, "notes_on_the_results": {"notes": ["The zone's boundary is listed only where a wave doubles the cell. The softest mode there has 96% of its kinetic energy on Pb, and moves the atoms mostly perpendicular to c. Pb moves furthest.", "The remaining notes are on the crystal's structure and ground state.", "Its cell's c ends 8% longer than in the measured structure from which it began, which is beyond the usual error."]}, "run_times": {"this_property": ["r²SCAN single point, 9 runs (5 atoms, 8×8×8 k-mesh): 9 to 30 s each on 4 vCPUs (Intel Xeon), summing to 3.7 min.", "r²SCAN single point, 48 runs: from 12 s (10 atoms, 256 k-points) to 49 s (20 atoms, 128 k-points) on 16 vCPUs, summing to 20 min.", "r²SCAN DFPT permittivity and Born charges with their ground state (5 atoms, 150 k-points, 600-point k-mesh for the field's response in a reduced basis): 32 s on 4 vCPUs (AMD EPYC).", "phonopy, phonon spectrum and thermal properties from given force constants (5 atoms): 2 s on 4 vCPUs (AMD EPYC).", "phonopy, phonon density of states from given force constants (5 atoms): 2 s on 4 vCPUs (AMD EPYC).", "phonopy, phonon dispersion from given force constants (5 atoms): 2 s on 4 vCPUs (AMD EPYC).", "Together these used 5.6 vCPU-hours."]}}